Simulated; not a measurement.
{"material": "amorphous In₆₂Sn₃₈ oxide", "family": "amorphous oxide semiconductors", "design": {"base": "Sn", "second": "In", "second_percent": 62, "third": null, "third_percent": 0, "fourth": null, "fourth_percent": 0}, "nominal_atomic_percent": {"In": 23.05, "O": 62.83, "Sn": 14.13}, "method": "One cell of this glass, which learned potentials quenched from the melt and DFT then relaxed. One cell's values scatter about the glass's. Springs kept the hot anions from pairing. So fast a quench leaves more disorder than a real glass has, and the composition may really crystallise or unmix. VASP then calculated the cells in r²SCAN+rVV10 at one k-point, without spin. A cell counts as relaxed if no force is over 0.15 eV/Å. A learned potential proposes how the ions follow a strain or a field, and directions in which it slides are pinned. That can leave one cell's modulus a fifth too high. The moduli are Voigt's averages, an upper bound. Neighbours are counted within 1.32 times the cation's usual distance to its three nearest anions, and their means are over the cations. The mean bond length averages each kind of bond's median. The formation energy is from the elements' crystals and molecules, whose runs had their own cutoff and k-meshes, with no correction. The electrons' responses are plain r²SCAN's. The spectrum is of independent electrons on a finer mesh, with the empty bands raised by HSE06's shift. Tauc's line is fitted where α is 30,000 to 200,000 per cm, and no gap is given where it ends well below the cells' lowest transitions. The index is at 633 nm, from ε∞ in a finite field, with that spectrum's dispersion.", "check_against_measurements": {"summary": "Against measurements on dense films and bulk glasses of oxides and oxynitrides, this method's mean error, and its root-mean-square error in a change, were: density 1% low and 5% (45 cases); Young's modulus 18% low and 21% (29 cases); index 1% high and 3% (34 cases); dielectric constant κ 3% low and 37% (76 cases); Tauc gap 13% low and 23% (31 cases, and 1 with no value). Over amorphous materials of all sorts, they were 1% high and 2% for 50 bond lengths, and 1% high and 13% for 53 coordination numbers. No formation energy or thermal conductivity was compared.", "properties": {"density": {"bar": "met", "least_change_taken_as_resolved": "12%"}, "Young's modulus": {"bar": "missed, with an error in a change of 21% (23% among films), against a bar of 11% and 64% for predicting no change", "least_change_taken_as_resolved": "26%"}, "refractive index": {"bar": "missed, with an error in a change of 4.1% among films, against a bar of 3.5% and 19% for predicting no change", "least_change_taken_as_resolved": "7%"}, "dielectric constant κ": {"bar": "missed, with an error in a change of 37% (45% among films), against a bar of 15% and 90% for predicting no change", "least_change_taken_as_resolved": "57%"}, "mean bond length": {"bar": "missed, with an error in a change of 2.7% among films, against a bar of 2% and 22% for predicting no change", "least_change_taken_as_resolved": "4%"}, "mean coordination number": {"bar": "missed, with an error in a change of 13% (15% among films), against a bar of 10% and 69% for predicting no change", "least_change_taken_as_resolved": "17%"}}}, "atoms_in_the_cell": {"In": 22, "O": 61, "Sn": 14}, "density_g_per_cm3": 6.883, "youngs_modulus_gpa": 110.476, "mean_coordination": 5.778, "mean_bond_length_angstrom": 2.122, "formation_energy_ev_per_atom": -1.78, "bulk_modulus_gpa": 104.755, "shear_modulus_gpa": 41.713, "failures": [], "structure_from_the_learned_potential": {"cubic_cell_side_angstrom": 10.777, "positions_angstrom": {"In": [[1.529, 1.35, 6.299], [0.19, 6.46, 10.142], [5.419, 6.507, 5.241], [0.351, 4.555, 2.283], [3.097, 4.295, 3.863], [6.651, 0.192, 0.803], [1.742, 7.618, 2.049], [8.894, 1.561, 3.852], [3.447, 2.469, 0.988], [9.807, 9.765, 5.538], [7.413, 2.923, 8.62], [8.766, 3.382, 0.734], [5.195, 7.191, 1.908], [6.671, 9.681, 3.861], [6.653, 10.13, 6.9], [4.804, 8.266, 9.449], [4.413, 1.248, 4.455], [1.186, 1.34, 3.022], [10.233, 4.284, 6.828], [8.148, 6.505, 3.291], [0.568, 3.134, 9.377], [4.159, 0.901, 8.894]], "O": [[5.356, 2.613, 8.846], [2.432, 9.057, 0.633], [5.279, 9.996, 8.431], [10.036, 2.56, 2.368], [8.316, 10.022, 10.485], [10.534, 7.474, 1.201], [3.813, 5.187, 8.214], [0.843, 7.775, 6.749], [0.116, 9.152, 9.477], [5.706, 2.232, 5.815], [7.914, 10.752, 5.18], [1.274, 8.385, 4.074], [8.67, 9.179, 7.453], [1.724, 5.873, 3.251], [1.958, 3.295, 2.304], [2.195, 0.847, 1.232], [2.893, 7.843, 8.535], [2.526, 3.297, 10.056], [0.999, 5.433, 8.556], [10.709, 0.673, 4.563], [3.714, 8.308, 2.871], [7.083, 2.228, 0.92], [3.426, 1.865, 7.194], [4.582, 0.765, 0.23], [2.423, 10.159, 6.298], [6.616, 7.264, 8.908], [1.219, 5.297, 5.789], [5.439, 0.124, 2.663], [5.322, 9.05, 0.658], [5.035, 10.06, 5.245], [0.022, 10.671, 7.234], [8.089, 10.315, 2.415], [7.421, 4.372, 10.124], [0.913, 2.936, 7.34], [7.074, 5.409, 4.708], [7.2, 2.776, 3.529], [2.286, 10.737, 9.13], [2.118, 6.162, 0.382], [2.446, 2.255, 4.643], [9.038, 2.968, 5.586], [2.895, 10.676, 3.515], [4.761, 3.988, 0.554], [3.561, 7.336, 5.776], [6.365, 7.684, 3.571], [7.784, 0.87, 8.149], [10.491, 4.467, 0.287], [10.56, 1.144, 9.966], [9.362, 6.14, 6.405], [7.771, 7.568, 1.269], [9.397, 8.087, 4.368], [4.186, 4.702, 5.621], [4.879, 5.383, 2.969], [6.619, 4.311, 7.182], [4.482, 2.711, 2.914], [5.032, 6.488, 10.708], [7.56, 5.05, 1.751], [6.674, 7.911, 6.306], [10.771, 10.239, 1.652], [9.406, 3.47, 8.619], [9.039, 6.746, 9.365], [9.907, 5.508, 3.665]], "Sn": [[8.131, 7.217, 7.537], [0.2, 6.803, 4.861], [3.812, 10.132, 1.669], [3.102, 9.045, 4.776], [9.38, 10.626, 8.817], [3.514, 5.098, 10.22], [1.54, 9.291, 7.903], [6.031, 3.759, 2.139], [1.08, 10.496, 10.766], [4.618, 3.487, 7.176], [7.178, 3.58, 5.381], [7.375, 6.269, 10.499], [9.22, 9.057, 1.27], [2.321, 6.283, 7.217]]}}, "structure_relaxed_by_dft": {"cubic_cell_side_angstrom": 10.76, "positions_angstrom": {"In": [[1.517, 1.347, 6.287], [0.191, 6.481, 10.11], [5.41, 6.496, 5.222], [0.351, 4.563, 2.264], [3.084, 4.292, 3.857], [6.64, 0.194, 0.799], [1.742, 7.61, 2.05], [8.877, 1.532, 3.823], [3.445, 2.463, 0.984], [9.796, 9.742, 5.528], [7.393, 2.92, 8.618], [8.755, 3.378, 0.72], [5.194, 7.18, 1.904], [6.657, 9.663, 3.865], [6.634, 10.114, 6.892], [4.787, 8.256, 9.437], [4.395, 1.256, 4.478], [1.178, 1.355, 3.015], [10.237, 4.263, 6.81], [8.142, 6.488, 3.289], [0.561, 3.131, 9.376], [4.141, 0.905, 8.871]], "O": [[5.336, 2.617, 8.841], [2.432, 9.043, 0.629], [5.252, 9.977, 8.408], [10.023, 2.556, 2.355], [8.306, 9.995, 10.476], [10.512, 7.456, 1.215], [3.816, 5.178, 8.2], [0.833, 7.762, 6.732], [0.119, 9.109, 9.471], [5.722, 2.237, 5.812], [7.902, 10.733, 5.184], [1.266, 8.38, 4.074], [8.655, 9.152, 7.444], [1.725, 5.873, 3.245], [1.956, 3.305, 2.278], [2.185, 0.85, 1.225], [2.884, 7.83, 8.519], [2.529, 3.284, 10.025], [1.007, 5.433, 8.537], [10.693, 0.662, 4.555], [3.712, 8.299, 2.872], [7.075, 2.223, 0.919], [3.449, 1.839, 7.13], [4.574, 0.763, 0.222], [2.408, 10.138, 6.292], [6.592, 7.254, 8.882], [1.231, 5.282, 5.77], [5.437, 0.124, 2.661], [5.318, 9.037, 0.657], [5.019, 10.044, 5.249], [0.012, 10.655, 7.231], [8.086, 10.312, 2.426], [7.387, 4.368, 10.111], [0.935, 2.929, 7.35], [7.063, 5.389, 4.691], [7.193, 2.763, 3.531], [2.275, 10.724, 9.112], [2.115, 6.162, 0.378], [2.416, 2.273, 4.631], [9.055, 2.944, 5.57], [2.886, 10.669, 3.511], [4.756, 3.989, 0.564], [3.552, 7.323, 5.77], [6.357, 7.669, 3.566], [7.753, 0.863, 8.147], [10.475, 4.476, 0.273], [10.531, 1.133, 9.956], [9.354, 6.121, 6.388], [7.75, 7.553, 1.261], [9.373, 8.077, 4.336], [4.172, 4.704, 5.617], [4.867, 5.379, 2.972], [6.624, 4.323, 7.176], [4.475, 2.702, 2.923], [5.019, 6.476, 10.692], [7.564, 5.031, 1.757], [6.654, 7.901, 6.284], [10.759, 10.223, 1.661], [9.386, 3.461, 8.605], [9.021, 6.726, 9.34], [9.898, 5.485, 3.668]], "Sn": [[8.109, 7.193, 7.511], [0.198, 6.79, 4.855], [3.808, 10.122, 1.67], [3.097, 9.035, 4.772], [9.354, 10.602, 8.803], [3.508, 5.089, 10.203], [1.528, 9.271, 7.891], [6.024, 3.75, 2.148], [1.075, 10.476, 10.75], [4.62, 3.484, 7.161], [7.2, 3.574, 5.382], [7.359, 6.264, 10.469], [9.204, 9.041, 1.294], [2.327, 6.267, 7.197]]}}, "run_times": ["melt and quench on the learned potential PET-MAD-S 1.6 (with VASP's single points, to correct its pressure), 6 runs (97 to 102 atoms): 2,914 to 6,738 s each on 16 vCPUs (AMD EPYC).", "r²SCAN+rVV10 relaxation in VASP, 6 runs (97 to 102 atoms): 578 to 2,314 s each on 16 vCPUs (AMD EPYC).", "r²SCAN response to a field in VASP, 4 runs (97 to 102 atoms): 1,902 to 4,080 s each on 16 vCPUs (AMD EPYC, Intel Xeon).", "r²SCAN+rVV10 force constants in VASP, 4 runs (97 to 102 atoms): 699 to 1,230 s each on 16 vCPUs (AMD EPYC).", "r²SCAN+rVV10 elastic constants in VASP, 6 runs (97 to 102 atoms): 1,122 to 2,299 s each on 16 vCPUs (AMD EPYC, Intel Xeon).", "HSE06 levels in VASP, 4 runs (97 to 102 atoms): 212 to 352 s each on 16 vCPUs (AMD EPYC, Intel Xeon).", "r²SCAN optical spectrum in VASP, 4 runs (97 to 102 atoms): 1,245 to 2,155 s each on 16 vCPUs (AMD EPYC, Intel Xeon)."]}